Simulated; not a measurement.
{"material": "amorphous As₂₃Ag₂₁Ge₉Se₄₇", "family": "selector and phase-change alloys", "design": {"base": "Se", "second": "As", "second_percent": 23, "third": "Ge", "third_percent": 9, "fourth": "Ag", "fourth_percent": 21}, "nominal_atomic_percent": {"Ag": 21.0, "As": 23.0, "Ge": 9.0, "Se": 47.0}, "method": "One cell of this glass, which learned potentials quenched from the melt and DFT then relaxed. One cell's values scatter about the glass's. The melts were cooled under a load, which was chosen to bring six trial glasses near their measured densities. So fast a quench leaves more disorder than a real glass has, and the composition may really crystallise or unmix. VASP then calculated the cells in r²SCAN+rVV10 at one k-point, without spin. A cell counts as relaxed if no force is over 0.15 eV/Å. A learned potential proposes how the ions follow a strain or a field, and directions in which it slides are pinned. That can leave one cell's modulus a fifth too high. The moduli are Voigt's averages, an upper bound. Neighbours are counted within 0.4 Å of the sum of their covalent radii but not across four-membered rings, and their means are over the atoms. The mean bond length averages each kind of bond's median. The formation energy is from the elements' crystals and molecules, whose runs had their own cutoff and k-meshes, with no correction. The electrons' responses are plain r²SCAN's. The spectrum is of independent electrons on a finer mesh, with the empty bands raised by HSE06's shift. Tauc's line is fitted where α is 100,000 to 400,000 per cm. The index is at 1550 nm, from that spectrum alone. The index leaves out the defects' absorption, below the Tauc gap or under 0.25 eV in r²SCAN. A nearly gapless cell's index can be a fifth from the others'.", "check_against_measurements": {"summary": "Against measurements on chalcogenide films and glasses, this method's mean error, and its root-mean-square error in a change, were: density 3% low and 4% (32 cases, and 1 with no value); Young's modulus 14% low and 20% (32 cases); index 7% high and 11% (18 cases); dielectric constant κ 4% high and 24% (8 cases, and 2 with no value); Tauc gap 22% low and 29% (27 cases). Over amorphous materials of all sorts, they were 1% high and 2% for 50 bond lengths, and 1% high and 13% for 53 coordination numbers. Between like materials the Tauc gap did no better than predicting no change. There were too few cases to judge dielectric constant κ. No formation energy or thermal conductivity was compared.", "properties": {"density": {"bar": "met", "least_change_taken_as_resolved": "10%"}, "Young's modulus": {"bar": "missed, with an error in a change of 20%, against a bar of 13% and 44% for predicting no change", "least_change_taken_as_resolved": "22%"}, "refractive index": {"bar": "missed, with an error in a change of 11%, against a bar of 3.5% and 22% for predicting no change", "least_change_taken_as_resolved": "13%"}, "mean bond length": {"bar": "missed, with an error in a change of 2.7% among films, against a bar of 2% and 22% for predicting no change", "least_change_taken_as_resolved": "4%"}, "mean coordination number": {"bar": "missed, with an error in a change of 13% (15% among films), against a bar of 10% and 69% for predicting no change", "least_change_taken_as_resolved": "17%"}}, "failed": {"Tauc gap, between like materials": "an error in a change of 29%, against a bar of 9% and 24% for predicting no change"}}, "atoms_in_the_cell": {"Ag": 21, "As": 23, "Ge": 9, "Se": 47}, "density_g_per_cm3": 5.601, "youngs_modulus_gpa": 30.272, "mean_coordination": 3.62, "mean_bond_length_angstrom": 2.591, "formation_energy_ev_per_atom": -0.06, "refractive_index": 3.669, "tauc_gap_ev": 0.844, "bulk_modulus_gpa": 29.736, "shear_modulus_gpa": 11.378, "hse06_gap_between_levels_at_gamma_ev": 0.325, "failures": ["It gave no response to a field. Its gap in r²SCAN is under 0.25 eV, which is too narrow for a finite field."], "structure_from_the_learned_potential": {"cubic_cell_side_angstrom": 13.39, "positions_angstrom": {"Ag": [[5.944, 1.233, 9.356], [7.365, 11.114, 9.208], [0.53, 6.741, 6.98], [9.251, 3.969, 6.875], [11.713, 8.014, 2.025], [11.578, 7.367, 11.897], [4.373, 2.184, 6.959], [0.153, 1.577, 2.209], [13.16, 4.689, 1.682], [7.414, 1.72, 6.953], [9.42, 2.407, 4.023], [6.216, 8.595, 7.712], [4.884, 3.905, 9.203], [2.388, 13.367, 5.424], [6.74, 8.214, 4.96], [8.14, 11.277, 2.403], [11.7, 11.894, 10.309], [3.11, 0.148, 11.733], [9.114, 6.141, 3.031], [7.04, 5.714, 7.704], [2.215, 4.68, 3.161]], "As": [[3.206, 9.779, 0.392], [11.671, 10.991, 5.004], [8.698, 7.269, 9.101], [12.165, 1.397, 8.727], [4.167, 7.802, 4.745], [12.895, 2.456, 5.641], [8.51, 9.475, 6.402], [3.638, 3.946, 5.259], [11.902, 13.129, 12.77], [0.959, 9.128, 9.498], [1.724, 6.343, 11.531], [7.934, 11.802, 5.817], [8.204, 8.298, 0.146], [6.96, 1.047, 12.381], [2.951, 9.899, 5.358], [11.301, 5.559, 4.414], [0.672, 9.071, 5.691], [9.661, 2.674, 1.056], [11.758, 3.278, 3.66], [8.715, 11.515, 11.8], [2.597, 4.258, 10.411], [3.117, 6.136, 6.269], [8.035, 5.387, 12.595]], "Ge": [[10.162, 9.412, 8.943], [3.889, 11.956, 8.138], [4.916, 7.129, 12.689], [1.327, 3.057, 12.172], [5.939, 3.986, 4.32], [0.86, 10.326, 13.174], [0.512, 10.571, 7.556], [5.132, 2.029, 1.524], [4.109, 12.011, 2.619]], "Se": [[9.724, 12.396, 4.305], [13.268, 12.035, 1.137], [7.544, 5.561, 5.072], [9.717, 12.597, 0.35], [10.35, 4.943, 1.01], [3.154, 7.182, 2.779], [4.193, 11.958, 0.222], [13.342, 6.525, 3.609], [6.08, 5.692, 11.197], [3.718, 0.964, 3.125], [9.247, 8.678, 2.265], [12.295, 7.921, 9.232], [6.996, 1.84, 4.442], [13.243, 5.007, 12.336], [0.771, 1.002, 11.264], [8.611, 12.864, 7.838], [11.447, 5.547, 6.748], [9.682, 5.87, 10.877], [7.135, 10.442, 13.247], [4.467, 6.399, 8.194], [10.504, 8.883, 5.225], [4.834, 13.118, 6.341], [4.845, 2.188, 12.518], [3.104, 5.821, 0.021], [10.828, 1.709, 6.656], [10.441, 9.862, 11.511], [11.728, 11.584, 7.404], [3.998, 9.018, 11.585], [6.153, 7.611, 1.266], [3.818, 9.624, 7.962], [2.067, 2.856, 1.029], [8.604, 2.898, 12.151], [0.051, 0.411, 4.487], [2.069, 10.977, 3.177], [10.393, 0.757, 10.123], [1.602, 12.68, 7.994], [5.733, 4.272, 1.938], [12.281, 3.692, 9.46], [5.002, 12.408, 10.158], [7.424, 3.294, 9.017], [0.062, 8.152, 0.104], [7.171, 8.744, 10.179], [1.028, 4.141, 8.572], [11.84, 2.031, 0.144], [5.827, 10.784, 3.579], [7.064, 0.646, 1.36], [0.817, 11.112, 10.9]]}}, "structure_relaxed_by_dft": {"cubic_cell_side_angstrom": 13.53, "positions_angstrom": {"Ag": [[5.905, 1.251, 9.565], [7.3, 11.078, 9.223], [0.707, 6.865, 6.705], [9.432, 4.004, 6.662], [11.536, 8.167, 2.087], [11.408, 7.879, 12.095], [4.566, 2.222, 7.132], [13.506, 1.629, 2.213], [0.332, 4.722, 1.791], [7.559, 1.69, 7.202], [9.67, 2.556, 3.958], [6.345, 8.595, 7.441], [4.952, 3.999, 9.4], [2.4, 13.453, 5.417], [6.843, 8.294, 4.614], [8.22, 11.573, 2.458], [11.802, 12.245, 10.432], [3.05, 0.176, 11.725], [9.309, 6.179, 3.114], [7.101, 5.479, 7.814], [3.047, 4.634, 2.901]], "As": [[3.123, 9.881, 0.413], [11.769, 11.248, 5.154], [8.645, 7.184, 9.213], [12.238, 1.514, 8.883], [4.218, 7.838, 4.889], [13.021, 2.521, 5.75], [8.716, 9.544, 6.53], [3.896, 3.913, 5.304], [11.985, 13.193, 13.011], [0.847, 9.216, 9.575], [1.597, 6.322, 11.609], [7.989, 11.876, 5.945], [8.054, 8.407, 0.276], [7.015, 1.211, 12.385], [3.129, 10.019, 5.505], [11.6, 5.671, 4.421], [0.792, 9.231, 5.677], [9.641, 2.82, 1.22], [12.023, 3.357, 3.692], [8.652, 11.719, 11.873], [2.659, 4.247, 10.619], [3.247, 6.072, 6.343], [8.095, 5.535, 12.839]], "Ge": [[10.168, 9.211, 8.743], [3.9, 12.056, 8.193], [4.827, 7.195, 12.884], [1.351, 3.059, 12.382], [6.227, 3.954, 4.458], [0.751, 10.419, 13.336], [0.494, 10.638, 7.601], [5.438, 1.957, 1.617], [4.154, 12.165, 2.636]], "Se": [[9.805, 12.551, 4.463], [13.466, 12.223, 1.191], [7.763, 5.665, 5.201], [9.985, 12.078, 0.368], [10.447, 5.052, 1.057], [3.089, 7.303, 2.92], [4.035, 12.094, 0.211], [13.429, 6.757, 3.409], [6.053, 5.695, 11.492], [3.99, 1.003, 3.235], [9.043, 8.817, 2.446], [12.336, 8.007, 9.27], [7.356, 1.854, 4.647], [13.345, 4.949, 12.552], [0.688, 1.055, 11.433], [8.616, 12.883, 8.004], [11.767, 5.66, 6.743], [9.778, 6.096, 11.128], [7.058, 10.518, 13.184], [4.605, 6.467, 8.233], [10.682, 9.091, 5.224], [4.827, 13.27, 6.396], [4.83, 2.148, 12.809], [2.918, 6.006, 0.066], [10.941, 1.789, 6.785], [10.319, 10.125, 11.05], [11.773, 11.556, 7.632], [3.925, 9.11, 11.766], [5.973, 7.778, 1.358], [3.956, 9.701, 8.043], [2.111, 2.708, 1.097], [8.648, 3.096, 12.37], [0.075, 0.529, 4.536], [2.118, 11.249, 3.362], [10.467, 0.954, 10.276], [1.591, 12.751, 8.012], [6.048, 4.224, 2.045], [12.611, 3.936, 9.288], [4.943, 12.554, 10.26], [7.451, 3.234, 9.248], [13.297, 8.311, 0.172], [7.036, 8.696, 10.084], [1.339, 3.827, 8.664], [11.763, 1.991, 0.221], [5.922, 10.875, 3.452], [7.308, 0.536, 1.2], [0.67, 11.183, 11.036]]}}, "run_times": ["melt and quench on the learned potential PET-MAD-S 1.6 (with VASP's single points, to correct its pressure), 6 runs (100 atoms): 5,375 to 5,990 s each on 4 vCPUs (AMD EPYC).", "r²SCAN+rVV10 relaxation in VASP, 6 runs (100 atoms): 526 to 3,872 s each on 16 vCPUs (AMD EPYC, Intel Xeon).", "r²SCAN response to a field in VASP, 2 runs (100 atoms): 3,177 to 3,743 s each on 16 vCPUs (Intel Xeon).", "r²SCAN+rVV10 force constants in VASP, 2 runs (100 atoms): 864 to 915 s each on 16 vCPUs (AMD EPYC).", "r²SCAN+rVV10 elastic constants in VASP, 6 runs (100 atoms): 845 to 2,249 s each on 16 vCPUs (AMD EPYC, Intel Xeon).", "HSE06 levels in VASP, 4 runs (100 atoms): 163 to 311 s each on 16 vCPUs (AMD EPYC, Intel Xeon).", "r²SCAN optical spectrum in VASP, 4 runs (100 atoms): 635 to 1,303 s each on 16 vCPUs (AMD EPYC).", "r²SCAN response to a field in VASP, with no result, 2 runs: 135 to 150 s each on 16 vCPUs (AMD EPYC, Intel Xeon)."]}